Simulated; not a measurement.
{"formula": "SnSe", "space_group": "Pnma", "property": "surface energy and band edges", "of": {"face": "(1 0 1)", "termination": "half a plane of Sn, with Sn at 1.00 Å beneath it as cut"}, "method": {"name": "r²SCAN+rVV10 on a slab, with HSE06 for the band edges that are marked so", "program": "dft", "known_error": "In our tests on ten faces, ionisation energies were on average 0.4 eV off in HSE06 and 0.8 in r²SCAN, and up to 1.1 and 1.7 too low (MgO), and seven faces' affinities 0.3 and 0.4 eV off on average, and up to 0.9 and 1.2; the surface energy is untested."}, "notes": ["Layers, chains or molecules can stay where the learned potential left them, with forces under the limit, so the outer atoms' moves are unsure.", "The cut leaves half of one plane on each side, and a face that ends in a whole plane can have very different values.", "The slab is bare and stoichiometric. A learned potential (PET-OMat) chose its cut and starting positions, from which r²SCAN+rVV10 relaxed it, with its middle held. A reconstruction may have been missed.", "The values leave out spin–orbit coupling."], "caution": "The crystal's structure or ground state is in some doubt; see the notes after the results.", "structure": {"cell": {"a": 11.528, "b": 4.121, "c": 4.576}, "sites": [["Sn", "4c", 0.1179, 0.25, 0.1161], ["Se", "4c", 0.3536, 0.25, 0.0145]], "relaxed_in": "r²SCAN+rVV10", "starting_structure": "a calculated one from the Materials Project", "slab": {"atoms": 40, "thickness_A": 21.3, "surface_cell": {"a": 4.12, "b": 12.4, "gamma": 90.0}}}, "values": {"surface_energy_J_per_m2": 0.38, "ionisation_energy_eV": 4.75, "electron_affinity_eV": 3.89, "ionisation_energy_hse06_eV": 4.81, "electron_affinity_hse06_eV": 3.77, "gap_at_face_eV": 0.87, "tensile_surface_stress_averaged_over_directions_N_per_m": 0.6, "outer_atoms_move_out_from_slab_middle_A": {"Sn": -0.63}}, "measured": ["Measured on SnSe (orthorhombic (GeS-type, Pnma)): electron affinity 4.03 eV ((100) face, photoemission plus optical absorption).", "Measured on SnSe (orthorhombic (GeS-type, Pnma)): ionisation energy 4.92 eV ((100) face, XPS secondary cut-off)."], "ground_state": {"method": "r²SCAN+rVV10", "program": "dft", "energy_above_hull_meV_per_atom": 0, "magnetic_order": "none"}, "notes_on_the_results": {"notes": ["The cut breaks 3.9 Sn–Se (2.76 Å) bonds per nm², besides 15.6 Sn–Se (3.45 Å) and 7.8 Sn–Sn (3.57 Å) contacts, for the two new faces together.", "The remaining notes are on the crystal's structure and ground state.", "At its size, the gap in r²SCAN+rVV10 is typically 20 to 40% too narrow, by our tests, and can be under half the real one."]}, "run_times": {"this_property": ["The learned potential PET-OMat, first guess at the structure, which DFT may not use (8 atoms): 15 s on 4 vCPUs (AMD EPYC).", "The learned potential PET-OMat, screening and relaxations of candidate slabs, 3 runs (at most 128 atoms): from 43 s (1 face) to 2.8 min (12 faces) on 16 vCPUs, summing to 4.3 min.", "r²SCAN+rVV10 relaxation in a fixed cell (8 atoms, 16 k-points, cell with vacuum, 5 steps): 47 s on 4 vCPUs (AMD EPYC).", "r²SCAN+rVV10 relaxation in a fixed cell, 7 runs (cell with vacuum): from 39 s (16 atoms, 16 k-points, 5 steps) to 6.1 min (48 atoms, 6 k-points, 7 steps) on 16 vCPUs (AMD EPYC), summing to 22 min.", "r²SCAN+rVV10 single point, 9 runs: from 7 s (8 atoms, 64 k-points) to 8.4 min (32 atoms, 4 k-points, cell with vacuum) on 4 vCPUs, summing to 12 min.", "r²SCAN+rVV10 single point, 7 runs (cell with vacuum): from 22 s (32 atoms, 6 k-points) to 64 s (48 atoms, 8 k-points) on 16 vCPUs (AMD EPYC), summing to 4.8 min.", "r²SCAN+rVV10 single point with band energies, 4 runs (cell with vacuum): from 16 s (16 atoms, 25 k-points, bands at 33 k-points) to 3.0 min (40 atoms, 10 k-points, bands at 21 k-points) on 16 vCPUs, summing to 7.0 min.", "r²SCAN+rVV10 single point with band energies, 2 runs (8 atoms, bands at 1 k-point): 7 s (72 k-points) and 8 s (36 k-points) on 4 vCPUs (AMD EPYC).", "HSE06 single point with band energies (8 atoms, 72 k-points, bands at 5 k-points): 3.9 min on 16 vCPUs (Intel Xeon).", "HSE06 single point, 4 runs (cell with vacuum): from 19 s (8 atoms, 9 k-points) to 72 min (32 atoms, 6 k-points) on 16 vCPUs (AMD EPYC), summing to 2.0 h.", "Together these used 44 vCPU-hours.", "These runs were for 4 cuts of its faces together."]}}